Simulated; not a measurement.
{"formula": "C2H6NiO6", "space_group": "P2_1/c", "property": "refractive index and optical absorption", "method": {"name": "r²SCAN+U+rVV10 by independent particles, moved to HSE06's gap, without excitons, local fields, phonons or spin–orbit coupling", "program": "dft", "known_error": "We have no test on magnets, and in our tests on 54 other crystals with direct gaps over 1.2 eV, it missed the refractive index measured below the gap by 3% on average."}, "notes": ["In a magnet one shift for all transitions is crude, and those within an ion's own shell, which colour many such crystals, are missing.", "The onsets share the error of HSE06's gap. In our tests on 44 magnetic insulators of 3d metals, HSE06 missed the measured gap, mostly an edge of absorption, by 0.7 eV on average, and was usually too wide.", "Coordinates of k are in the reciprocal axes of the conventional cell.", "The remaining notes are on the crystal's structure and ground state.", "In our tests on oxides of divalent Mn or Ni, the gap in r²SCAN with a U was mostly too narrow, by up to 1.8 eV.", "r²SCAN+U+rVV10 can choose the wrong magnetic order, or give one to a crystal that really has none."], "caution": "The crystal's structure or ground state is in some doubt; see the notes after the results.", "structure": {"cell": {"a": 8.487, "b": 6.891, "c": 9.249, "beta": 98.14}, "sites": [["Ni", "2a", 0, 0, 0], ["Ni", "2d", 0.5, 0, 0.5], ["H", "4e", 0.032, 0.1596, 0.2698], ["H", "4e", 0.1732, 0.0361, 0.6189], ["H", "4e", 0.2023, 0.1054, 0.2325], ["H", "4e", 0.2607, 0.6108, 0.4444], ["H", "4e", 0.286, 0.1112, 0.982], ["H", "4e", 0.4076, 0.7284, 0.7368], ["C", "4e", 0.174, 0.6082, 0.0683], ["C", "4e", 0.4755, 0.2124, 0.2192], ["O", "4e", 0.063, 0.7227, 0.0868], ["O", "4e", 0.0928, 0.1333, 0.1888], ["O", "4e", 0.2159, 0.0196, 0.922], ["O", "4e", 0.2863, 0.6495, -0.003], ["O", "4e", 0.4075, 0.0996, 0.2972], ["O", "4e", 0.4154, 0.2376, 0.5922]], "relaxed_in": "r²SCAN+U+rVV10 (U = 2.4 eV on Ni)", "starting_structure": "a calculated one from the Materials Project"}, "values": {"refractive_index_at_long_wavelengths": 1.58, "electronic_permittivity": 2.49, "refractive_index_at_589_nm": 1.59, "refractive_index_at_589_nm_by_polarisation": {"at 45° from c": 1.57, "along b": 1.57, "at 36° from a": 1.65}, "birefringence_at_long_wavelengths": 0.076, "birefringence_at_589_nm": 0.081, "abbe_number": 55, "onset_of_direct_absorption_at_1_per_μm_eV": 6.04, "onset_above_band_gap_eV": 0.01, "onset_of_direct_absorption_at_10_per_μm_eV": 6.71, "direct_absorption_at_589_nm_per_μm": 0, "efficiency_of_an_ideal_solar_cell_0.5_μm_thick_by_direct_absorption_percent": 0.0}, "ground_state": {"method": "r²SCAN+U+rVV10", "program": "dft", "energy_above_hull_meV_per_atom": 80, "magnetic_order": "antiferromagnetic"}, "notes_on_the_results": {"notes": ["Every transition is moved up by 1.33 eV, which makes the least direct gap 6.03 eV, as in HSE06. That is also its band gap.", "The transition across r²SCAN+U+rVV10's least direct gap, at the zone-boundary point k = (0.5, 0.5, 0), is weak: its Kane energy 2|p|²/m is 0.09 eV, as a mean over polarisations. That is summed over the 2 transitions within about 0.03 eV of the lowest. The first transition at that point whose mean Kane energy is 1 eV or more lies 1.64 eV higher.", "Some polarisation reaches 1 per μm at 6.03 eV, and at 6.20 eV all of them do, a spread of 0.17 eV. The first polarisation lies along c and the last at 20° from a, 77° apart.", "Up to 13 eV, the mean ε₂, smoothed by 0.1 eV, has peaks of 2.4 at 8.1 eV and 1.8 at 11.8 eV.", "The remaining notes are on the crystal's structure and ground state.", "In rougher runs, whose k-points may differ, another magnetic order lies only 1.8 meV per Ni above the one that is given, and has a gap in r²SCAN+U+rVV10 that is about 0.3 eV narrower."]}, "run_times": {"this_property": ["HSE06 single point with band energies (60 atoms, 12 k-points, bands at 7 k-points, spin-polarised): 93 s on 16 vCPUs (AMD EPYC).", "r²SCAN+U+rVV10 single point with independent-particle optics (60 atoms, 80 k-points, 292 bands, k·p interpolation between the k-points, spin-polarised): 3.5 min on 16 vCPUs (AMD EPYC).", "r²SCAN+U+rVV10 single point with independent-particle optics (60 atoms, 80 k-points, 1 k-point for the optics, 114 empty bands, spin-polarised): 2.9 min on 16 vCPUs (AMD EPYC).", "Together these used 2.1 vCPU-hours."]}}